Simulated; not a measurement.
{"fragment": "CO", "formula": "CO", "covered_by": "Si*, 18 in the cell, or 14.5 a nm²", "face": "tetragonal WSi₂(112)", "about": "Part of a network of reactions for the thermal atomic layer deposition of WSi2 on itself. The slab was cut from the crystal at rev-vdW-DF2's lattice (a = 3.226, c = 7.858 Å), and is 8.4 Å thick, with its lowest 57% of atoms held and Si outermost. In rev-vdW-DF2 it had the lowest surface energy of 19 endings of 9 low-index faces that aren't polar, each in its smallest cell, at chemical potentials midway between those of the film's equilibria with its two neighbouring solids. In rev-vdW-DF2's tests of this slab with Cl, CO and an adatom, a finer k-mesh than the energies' moved an energy of adsorption by up to 0.005 eV (0.3%), a wider cell (where the site was the same) by 0.04 eV (2.4%), and more held layers by 0.09 eV (5.5%), where the percentages are of those energies' mean size. Its outer atoms shift off their symmetric places, in patterns that lie within 0.02 eV a cell of one another. The film is taken to be this form of the crystal, though it may grow in another, or be amorphous.", "method": "Plane-wave PAW DFT in our DFT code. rev-vdW-DF2 made the structures and vibrations, from starts that learned potentials proposed, and r²SCAN+rVV10, optB88-vdW and RPBE are single points on those structures. optB88-vdW is close kin to rev-vdW-DF2, so their agreement shows little. RPBE has no dispersion, so it binds large fragments too weakly, to the slab and to each other. A star marks what is adsorbed. Energies are electronic, with no zero-point energy unless they say so. PET-MAD ran with D3 dispersion. The slab is W24Si60, with its lowest 48 atoms held, in a cell of 1.24 nm² by 27.5 Å, with a dipole correction. Its k-mesh is 2×2 shifted for structures and 3×3 for energies, which are extrapolated from a Gaussian smearing of 0.2 eV. Each energy had a search for lower electronic states. rev-vdW-DF2's also tested for a magnet, and the other methods have spin only where it found one. In a bond or a structure the slab's atoms are marked (s) and the layer's (l), and z is from the slab's highest atom under the layer alone. Atoms count as bonded within 1.22 times the sum of their covalent radii plus 0.1 Å, and hollows of different stacking aren't told apart. Wavenumbers are with the slab held still, so by the reduced mass the stretch of a bond to one of its atoms is too low, by up to about half where that atom is much the lighter. The layer is held still too, so the stretch of a heavy atom's bond to one of its light atoms can be several times too low. The layer serves as the surface. Its atoms stay near their places in the lowest arrangement found in which all touch the slab, and none of the slab's moves by over about 1.8 Å. Each energy is taken against that layer alone. Whatever the equation names is added to the whole layer. Whether such a layer would form, or last at a process's temperature, isn't tested here.", "the_layer_alone_in_rev-vdW-DF2": {"copies_by_their_bonds": {"Si to 1 Si": 7, "Si to 2 Si and 1 W": 6, "Si to 2 Si": 2, "Si to 1 Si and 1 W": 1, "Si to 3 Si and 1 W": 1, "Si to 3 Si": 1}, "contacts_of_bonding_length_between_copies": {"Si–Si": 27}, "it_rebuilds_the_face": "It moves atoms of the slab by up to about 1.4 Å."}, "known_errors": ["Against 9 binding energies of H, O and small molecules on Ru, Rh and Ir, derived from measurements, the mean absolute error was 0.33 eV (29% of the mean size) in rev-vdW-DF2, 0.49 (43%) in r²SCAN+rVV10, 0.33 (29%) in optB88-vdW and 0.29 (25%) in RPBE. In rev-vdW-DF2, all of them were too strong. RPBE's error is mostly that of NH₃ and two alkanes, which it binds too weakly or not at all. In rev-vdW-DF2, 7 differences between them of over 0.2 eV (0.61 on average) were 25% off, and 100% had the right sign. So rev-vdW-DF2 missed our pass mark (0.2 eV and 25%, with differences under 50% off and 85% right in sign). Trends between faces are barely tested. No measured case had a halogen, a precursor or a large ligand, or was on Mo or a compound.", "That check is of clean faces. Among spectators only two values were checked, water's binding among O on Ru and CO's barrier to burning among O on Rh (with 0.44 of a layer, against the measured 0.5), and the mean absolute error was 0.18 eV (20% of the mean size) in rev-vdW-DF2, 0.33 (37%) in r²SCAN+rVV10, 0.18 (21%) in optB88-vdW and 0.27 (30%) in RPBE. These are too few for a pass.", "A lower arrangement may exist. A fragment that is no step's reactant has seldom had such a start.", "Of 161 random states and tops on covered faces, a search twice as long from another seed found one lower by over 0.1 eV for 29 (18%), by 1.12 eV at most, and only a higher one for 25. It found one for 1 of the 2 that had none.", "In 14 random cases with no spin in the narrower cells, VASP's r²SCAN+rVV10 gave the saddles' heights over their two ends within 0.008 eV of this program's on average (1.0% of their mean size), and 0.04 eV at worst."], "search": "The learned potential PET-MAD relaxed 40 starts, and then 16 changes to the lowest. Another learned potential relaxed the lowest again, with more starts. DFT relaxed 4 of the proposed structures. The given state is from one that was taken from the path of a step.", "reaction": "CO(g) → CO*", "its_energy_eV": {"covered": {"rev-vdW-DF2": -1.14, "r²SCAN+rVV10": -1.46, "optB88-vdW": -1.18, "RPBE": -0.53, "range": "0.93 eV, 86% of their mean size (0.32 eV without RPBE)", "signs": "agree"}, "clean": {"rev-vdW-DF2": -0.85, "r²SCAN+rVV10": -0.83, "optB88-vdW": -0.82, "RPBE": -0.4}}, "rise_from_the_clean_face_eV": {"rev-vdW-DF2": -0.29, "r²SCAN+rVV10": -0.63, "optB88-vdW": -0.35, "RPBE": -0.14, "range": "0.49 eV, 139% of their mean size (0.34 eV without RPBE)", "signs": "agree"}, "in_rev-vdW-DF2": {"bonded": "C to 3 Si; O to 1 Si", "bonded_on_the_clean_face": "C to 1 W", "bonds_to_the_slab_Å": {"C1–Si(l)": [1.87, 1.87, 1.88], "O2–Si(l)": [1.71]}, "own_bonds_Å": {"C1–O2": 1.49}, "bader_charge_e": -2.63, "bader_charges_e": {"C1": -1.48, "O2": -1.15}, "work_function_eV": {"the_layer_alone": 4.77, "with_it": 4.84}, "structure_Å": "C1 0.00 0.00 1.94; O2 -0.22 -0.18 3.40; Si(l) 1.66 -0.60 1.32; Si(l) -0.56 1.65 1.22; Si(l) -1.26 -1.24 2.55"}, "notes_on_the_results": {"doubts": ["CO* moves an atom of the slab or the layer by 0.78 Å, so it doesn't simply lie on the face as that was cut."]}, "run_times": ["a search for a fragment's layers with the learned potential PET-MAD (113 atoms): 3,032 s on 16 vCPUs (AMD EPYC).", "anneals by molecular dynamics, and relaxations with a learned potential, and not DFT (102 atoms): 103 s on one shared H100.", "relaxations with a learned potential, and not DFT, 2 runs (102 to 104 atoms): 2 to 10 s each on one shared H100.", "rev-vdW-DF2 relaxation of a slab in our DFT code, 9 runs (102 to 104 atoms): 54 to 408 s each on 16 vCPUs (AMD EPYC, Intel Xeon).", "rev-vdW-DF2 single point on a slab in our DFT code, with a search for lower electronic states, 4 runs (102 to 104 atoms): 28 to 300 s each on 16 vCPUs (AMD EPYC).", "a search for a fragment's poses with the learned potential PET-MAD (104 atoms): 289 s on 16 vCPUs (Intel Xeon).", "r²SCAN+rVV10 single point on a slab in our DFT code, with a search for lower electronic states, 2 runs (102 to 104 atoms): 154 to 288 s each on 16 vCPUs (AMD EPYC, Intel Xeon).", "optB88-vdW single point on a slab in our DFT code, with a search for lower electronic states, 2 runs (102 to 104 atoms): 45 to 75 s each on 16 vCPUs (AMD EPYC, Intel Xeon).", "RPBE single point on a slab in our DFT code, with a search for lower electronic states, 2 runs (102 to 104 atoms): 51 to 75 s each on 16 vCPUs (AMD EPYC, Intel Xeon).", "rev-vdW-DF2 force constants of an adsorbate by finite differences in our DFT code (104 atoms): 367 s on 16 vCPUs (Intel Xeon)."]}